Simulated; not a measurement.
{"formula": "Pt3Ga2Sb", "space_group": "Cmcm", "property": "Mössbauer parameters", "of": {"nucleus": "121Sb"}, "method": {"name": "r²SCAN", "program": "dft", "known_error": "In our tests its isomer shifts missed 16 measured ones by 0.5 mm/s on average, and its quadrupole couplings missed 83 measured ones of various elements, three of them Sb's, by 10% in the median."}, "notes": ["The parameters are for atoms at rest. Velocities are for the γ ray of 37.13 keV. The coupling is eQVzz, for the ground level's tabulated quadrupole moment Q of −543 mb (Stone, IAEA, INDC(NDS)-0833, 2021).", "The isomer shift is against InSb, from the density at the nucleus by a straight line that is fitted to the measured shifts of 16 sites. In our tests that line put InSb itself at +0.47 mm/s, and not at zero. How well it ranks similar crystals hasn't been tested.", "Spin–orbit coupling is left out, which can move the gradients at and beside Pt and Sb. In our tests it moved some heavy elements' by next to nothing, and Bi's in Bi₂Se₃ by over half.", "Where the asymmetry is near 1, the signs and Vzz's axis say little."], "caution": "Some of these results are doubtful; see the notes after them.", "structure": {"cell": {"a": 11.54, "b": 6.897, "c": 5.461}, "sites": [["Pt", "4a", 0, 0, 0], ["Pt", "8e", 0.321, 0, 0], ["Ga", "8g", 0.1646, 0.1754, 0.25], ["Sb", "4c", 0, 0.6691, 0.25]], "relaxed_in": "r²SCAN", "starting_structure": "a calculated one from the Alexandria database"}, "values": {"sites": {"Sb": {"isomer_shift_mm_per_s": 0.42, "quadrupole_coupling_mm_per_s": 1.41, "Vzz_1e21_V_per_m2": -3.22, "asymmetry": 0.95, "Vzz_axis": "along b"}}}, "ground_state": {"method": "r²SCAN", "program": "dft", "energy_above_hull_meV_per_atom": 24, "magnetic_order": "none"}, "notes_on_the_results": {"notes": ["At Sb, a coarser mesh of k-points changes the quadrupole coupling by 0.08 mm/s.", "By Löwdin's projections, Sb's valence shell holds 1.63 s and 3.14 p electrons, of which the p orbital along the axis of Vzz holds 1.06 electrons, and the two across it 1.04 each on average. These counts move charge from anions to cations, so they compare only between sites with like neighbours, and to about 0.03 electron. In our tests an imbalance of under 0.2 electron followed the gradient poorly. In a few test crystals an s electron was worth about −19 mm/s of shift, and a p electron +1."]}, "run_times": {"this_property": ["r²SCAN single point with electric field gradients, 2 runs (12 atoms): 15 s (420 k-points) and 20 s (840 k-points) on 16 vCPUs (AMD EPYC).", "r²SCAN single point (12 atoms, 420 k-points): 14 s on 16 vCPUs (AMD EPYC).", "Together these used 13 vCPU-minutes."]}}